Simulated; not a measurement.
{"material": "amorphous B₀.₇Hf₀.₃O₁.₆₅ on GaN", "family": "amorphous insulators on GaN and silicon carbide", "design": {"channel": "GaN", "host": "B", "guest": "Hf", "share": 0.3, "nitrogen": 0}, "what": "one periodic stack of amorphous B₀.₇Hf₀.₃O₁.₆₅ and GaN(0001), with two interfaces", "formula": "Ga120Hf14B32H18N120O85", "method": "Quenched from the melt with the learned potential PET-MAD, and partly relaxed in r²SCAN with the channel's inner planes held. The barriers use this stack's line-up, HSE06 edges for the channel, and dielectric-dependent PBE0 edges for the vibrating glass. The channel is two mirrored halves, whose backs are capped with hydrogen and face each other across a gap.", "check_against_measurements": {"summary": "Barriers for holes were compared with 18 photoemission values from three groups, mostly of simple oxides on GaN. A change of insulator within one group's values was 0.63 eV off, against 1.03 eV for predicting no change, but among the metal oxides alone it was hardly better than predicting no change. Barriers for electrons failed the same check (1.6 eV off, no better than no change), and oxynitrides, the interface's own dipole and the other properties are unchecked.", "properties": {"barrier for holes": {"bar": "missed, with an error in a change of 0.63 eV, where 0.5 was allowed and predicting no change gives 1.03", "least_change_taken_as_resolved": "0.65 eV"}}, "failed": {"barrier for electrons": "an error in a change of 1.63 eV, against a bar of 0.50 and 1.60 for predicting no change"}}, "caveats": ["The hybrid's gaps of these glasses can miss those of real films by about 2 eV either way. Silica's is 9.9 eV against a measured 8.9 (Afanas'ev and Stesmans, 2000), and MgO's barriers on GaN are 2.3 eV for holes and 0.1 for electrons, against a measured 1.2 and 2.8 (Supardan and colleagues, 2019)."], "caution": "Some of these results are doubtful; see the notes after them.", "quench_ps": 13.8, "barriers_ev": {"electrons": 2.834, "holes": 2.402}, "r2scan_gap_at_one_k_point_ev": 2.282, "largest_force_left_ev_angstrom": 0.081, "structure_from_learned_potential": {"lattice_angstrom": [[9.567, 5.524, 0.0], [-9.567, 5.524, 0.0], [0.0, 0.0, 46.546]], "sites_fractional": [["Ga", 0.9954, 0.4885, 0.6037], ["Ga", 0.1578, 0.8262, 0.6008], ["Ga", 0.9983, 0.0029, 0.6038], ["Ga", 0.1695, 0.3322, 0.6006], ["Ga", 0.334, 0.6689, 0.6026], ["Ga", 0.3292, 0.1661, 0.6004], ["Ga", 0.4963, 0.4996, 0.6029], ["Ga", 0.6621, 0.8341, 0.6027], ["Ga", 0.4896, 0.0041, 0.6061], ["Ga", 0.6659, 0.3407, 0.6019], ["Ga", 0.8332, 0.6639, 0.6007], ["Ga", 0.8256, 0.1631, 0.6044], ["N", 0.1625, 0.6586, 0.5897], ["N", 0.3245, 0.9951, 0.5884], ["N", 0.1638, 0.1644, 0.5874], ["N", 0.3324, 0.5039, 0.588], ["N", 0.4965, 0.8408, 0.5898], ["N", 0.4959, 0.3334, 0.5882], ["N", 0.6654, 0.665, 0.5897], ["N", 0.8294, 0.9976, 0.5893], ["N", 0.6591, 0.1682, 0.5907], ["N", 0.8379, 0.5005, 0.5879], ["N", 0.9947, 0.8344, 0.5886], ["N", 0.9971, 0.3243, 0.589], ["Ga", 0.166, 0.6646, 0.5473], ["Ga", 0.3331, 0.9993, 0.5469], ["Ga", 0.1659, 0.1659, 0.5463], ["Ga", 0.3335, 0.5008, 0.5467], ["Ga", 0.4995, 0.8352, 0.5477], ["Ga", 0.4996, 0.3336, 0.5467], ["Ga", 0.6662, 0.6664, 0.5473], ["Ga", 0.8333, 0.9999, 0.5476], ["Ga", 0.6652, 0.1662, 0.5481], ["Ga", 0.8345, 0.4999, 0.5465], ["Ga", 0.9993, 0.8344, 0.5468], ["Ga", 0.9992, 0.3316, 0.5472], ["N", 0.0, 0.5, 0.5332], ["N", 0.1667, 0.8333, 0.5332], ["N", 0.0, 0.0, 0.5332], ["N", 0.1667, 0.3333, 0.5332], ["N", 0.3333, 0.6667, 0.5332], ["N", 0.3333, 0.1667, 0.5332], ["N", 0.5, 0.5, 0.5332], ["N", 0.6667, 0.8333, 0.5332], ["N", 0.5, 0.0, 0.5332], ["N", 0.6667, 0.3333, 0.5332], ["N", 0.8333, 0.6667, 0.5332], ["N", 0.8333, 0.1667, 0.5332], ["Ga", 0.0, 0.5, 0.4912], ["Ga", 0.1667, 0.8333, 0.4912], ["Ga", 0.0, 0.0, 0.4912], ["Ga", 0.1667, 0.3333, 0.4912], ["Ga", 0.3333, 0.6667, 0.4912], ["Ga", 0.3333, 0.1667, 0.4912], ["Ga", 0.5, 0.5, 0.4912], ["Ga", 0.6667, 0.8333, 0.4912], ["Ga", 0.5, 0.0, 0.4912], ["Ga", 0.6667, 0.3333, 0.4912], ["Ga", 0.8333, 0.6667, 0.4912], ["Ga", 0.8333, 0.1667, 0.4912], ["N", 0.1667, 0.6667, 0.4774], ["N", 0.3333, 1.0, 0.4774], ["N", 0.1667, 0.1667, 0.4774], ["N", 0.3333, 0.5, 0.4774], ["N", 0.5, 0.8333, 0.4774], ["N", 0.5, 0.3333, 0.4774], ["N", 0.6667, 0.6667, 0.4774], ["N", 0.8333, 1.0, 0.4774], ["N", 0.6667, 0.1667, 0.4774], ["N", 0.8333, 0.5, 0.4774], ["N", 0.0, 0.8333, 0.4774], ["N", 1.0, 0.3333, 0.4774], ["Ga", 0.1667, 0.6667, 0.4354], ["Ga", 0.3333, 1.0, 0.4354], ["Ga", 0.1667, 0.1667, 0.4354], ["Ga", 0.3333, 0.5, 0.4354], ["Ga", 0.5, 0.8333, 0.4354], ["Ga", 0.5, 0.3333, 0.4354], ["Ga", 0.6667, 0.6667, 0.4354], ["Ga", 0.8333, 1.0, 0.4354], ["Ga", 0.6667, 0.1667, 0.4354], ["Ga", 0.8333, 0.5, 0.4354], ["Ga", 0.0, 0.8333, 0.4354], ["Ga", 1.0, 0.3333, 0.4354], ["N", 0.0, 0.5, 0.4216], ["N", 0.1667, 0.8333, 0.4216], ["N", 0.0, 0.0, 0.4216], ["N", 0.1667, 0.3333, 0.4216], ["N", 0.3333, 0.6667, 0.4216], ["N", 0.3333, 0.1667, 0.4216], ["N", 0.5, 0.5, 0.4216], ["N", 0.6667, 0.8333, 0.4216], ["N", 0.5, 0.0, 0.4216], ["N", 0.6667, 0.3333, 0.4216], ["N", 0.8333, 0.6667, 0.4216], ["N", 0.8333, 0.1667, 0.4216], ["Ga", 0.0, 0.5, 0.3796], ["Ga", 0.1667, 0.8333, 0.3796], ["Ga", 0.0, 0.0, 0.3796], ["Ga", 0.1667, 0.3333, 0.3796], ["Ga", 0.3333, 0.6667, 0.3796], ["Ga", 0.3333, 0.1667, 0.3796], ["Ga", 0.5, 0.5, 0.3796], ["Ga", 0.6667, 0.8333, 0.3796], ["Ga", 0.5, 0.0, 0.3796], ["Ga", 0.6667, 0.3333, 0.3796], ["Ga", 0.8333, 0.6667, 0.3796], ["Ga", 0.8333, 0.1667, 0.3796], ["N", 0.1667, 0.6667, 0.3658], ["N", 0.3333, 1.0, 0.3658], ["N", 0.1667, 0.1667, 0.3658], ["N", 0.3333, 0.5, 0.3658], ["N", 0.5, 0.8333, 0.3658], ["N", 0.5, 0.3333, 0.3658], ["N", 0.6667, 0.6667, 0.3658], ["N", 0.8333, 1.0, 0.3658], ["N", 0.6667, 0.1667, 0.3658], ["N", 0.8333, 0.5, 0.3658], ["N", 0.0, 0.8333, 0.3658], ["N", 1.0, 0.3333, 0.3658], ["H", 0.3333, 1.0, 0.3439], ["H", 0.1667, 0.1667, 0.3439], ["H", 0.3333, 0.5, 0.3439], ["H", 0.5, 0.8333, 0.3439], ["H", 0.6667, 0.6667, 0.3439], ["H", 0.6667, 0.1667, 0.3439], ["H", 0.8333, 0.5, 0.3439], ["H", 0.0, 0.8333, 0.3439], ["H", 1.0, 0.3333, 0.3439], ["Ga", 0.0033, 0.5003, 0.0023], ["Ga", 0.1647, 0.8329, 0.0052], ["Ga", 0.0013, 0.9992, 0.0002], ["Ga", 0.1688, 0.3318, 0.0014], ["Ga", 0.3304, 0.6635, 0.9991], ["Ga", 0.3293, 0.1609, 1.0], ["Ga", 0.494, 0.5029, 0.996], ["Ga", 0.6682, 0.8382, 0.9994], ["Ga", 0.4999, 0.0036, 0.0008], ["Ga", 0.6686, 0.3396, 0.9983], ["Ga", 0.836, 0.6632, 0.0011], ["Ga", 0.8351, 0.1651, 0.002], ["N", 0.1699, 0.6666, 0.0153], ["N", 0.333, 0.999, 0.0157], ["N", 0.1673, 0.1643, 0.0146], ["N", 0.3333, 0.5009, 0.0141], ["N", 0.4977, 0.8328, 0.0126], ["N", 0.4968, 0.3349, 0.0111], ["N", 0.6662, 0.666, 0.011], ["N", 0.835, 0.9985, 0.015], ["N", 0.6692, 0.1716, 0.0131], ["N", 0.8349, 0.4978, 0.0151], ["N", 0.9946, 0.8319, 0.0155], ["N", 0.0009, 0.3329, 0.0142], ["Ga", 0.1679, 0.6662, 0.0566], ["Ga", 0.3339, 0.0007, 0.0568], ["Ga", 0.1669, 0.166, 0.056], ["Ga", 0.3341, 0.5004, 0.0555], ["Ga", 0.4993, 0.8329, 0.0551], ["Ga", 0.4995, 0.3342, 0.0543], ["Ga", 0.6661, 0.6662, 0.0545], ["Ga", 0.8338, 0.9993, 0.0562], ["Ga", 0.6672, 0.1682, 0.0554], ["Ga", 0.8332, 0.4993, 0.0563], ["Ga", 0.9983, 0.8334, 0.0567], ["Ga", 0.0004, 0.3333, 0.0561], ["N", 0.0, 0.5, 0.0695], ["N", 0.1667, 0.8333, 0.0695], ["N", 0.0, 0.0, 0.0695], ["N", 0.1667, 0.3333, 0.0695], ["N", 0.3333, 0.6667, 0.0695], ["N", 0.3333, 0.1667, 0.0695], ["N", 0.5, 0.5, 0.0695], ["N", 0.6667, 0.8333, 0.0695], ["N", 0.5, 0.0, 0.0695], ["N", 0.6667, 0.3333, 0.0695], ["N", 0.8333, 0.6667, 0.0695], ["N", 0.8333, 0.1667, 0.0695], ["Ga", 0.0, 0.5, 0.1116], ["Ga", 0.1667, 0.8333, 0.1116], ["Ga", 0.0, 0.0, 0.1116], ["Ga", 0.1667, 0.3333, 0.1116], ["Ga", 0.3333, 0.6667, 0.1116], ["Ga", 0.3333, 0.1667, 0.1116], ["Ga", 0.5, 0.5, 0.1116], ["Ga", 0.6667, 0.8333, 0.1116], ["Ga", 0.5, 0.0, 0.1116], ["Ga", 0.6667, 0.3333, 0.1116], ["Ga", 0.8333, 0.6667, 0.1116], ["Ga", 0.8333, 0.1667, 0.1116], ["N", 0.1667, 0.6667, 0.1253], ["N", 0.3333, 1.0, 0.1253], ["N", 0.1667, 0.1667, 0.1253], ["N", 0.3333, 0.5, 0.1253], ["N", 0.5, 0.8333, 0.1253], ["N", 0.5, 0.3333, 0.1253], ["N", 0.6667, 0.6667, 0.1253], ["N", 0.8333, 1.0, 0.1253], ["N", 0.6667, 0.1667, 0.1253], ["N", 0.8333, 0.5, 0.1253], ["N", 0.0, 0.8333, 0.1253], ["N", 1.0, 0.3333, 0.1253], ["Ga", 0.1667, 0.6667, 0.1674], ["Ga", 0.3333, 1.0, 0.1674], ["Ga", 0.1667, 0.1667, 0.1674], ["Ga", 0.3333, 0.5, 0.1674], ["Ga", 0.5, 0.8333, 0.1674], ["Ga", 0.5, 0.3333, 0.1674], ["Ga", 0.6667, 0.6667, 0.1674], ["Ga", 0.8333, 1.0, 0.1674], ["Ga", 0.6667, 0.1667, 0.1674], ["Ga", 0.8333, 0.5, 0.1674], ["Ga", 0.0, 0.8333, 0.1674], ["Ga", 1.0, 0.3333, 0.1674], ["N", 0.0, 0.5, 0.1811], ["N", 0.1667, 0.8333, 0.1811], ["N", 0.0, 0.0, 0.1811], ["N", 0.1667, 0.3333, 0.1811], ["N", 0.3333, 0.6667, 0.1811], ["N", 0.3333, 0.1667, 0.1811], ["N", 0.5, 0.5, 0.1811], ["N", 0.6667, 0.8333, 0.1811], ["N", 0.5, 0.0, 0.1811], ["N", 0.6667, 0.3333, 0.1811], ["N", 0.8333, 0.6667, 0.1811], ["N", 0.8333, 0.1667, 0.1811], ["Ga", 0.0, 0.5, 0.2232], ["Ga", 0.1667, 0.8333, 0.2232], ["Ga", 0.0, 0.0, 0.2232], ["Ga", 0.1667, 0.3333, 0.2232], ["Ga", 0.3333, 0.6667, 0.2232], ["Ga", 0.3333, 0.1667, 0.2232], ["Ga", 0.5, 0.5, 0.2232], ["Ga", 0.6667, 0.8333, 0.2232], ["Ga", 0.5, 0.0, 0.2232], ["Ga", 0.6667, 0.3333, 0.2232], ["Ga", 0.8333, 0.6667, 0.2232], ["Ga", 0.8333, 0.1667, 0.2232], ["N", 0.1667, 0.6667, 0.2369], ["N", 0.3333, 1.0, 0.2369], ["N", 0.1667, 0.1667, 0.2369], ["N", 0.3333, 0.5, 0.2369], ["N", 0.5, 0.8333, 0.2369], ["N", 0.5, 0.3333, 0.2369], ["N", 0.6667, 0.6667, 0.2369], ["N", 0.8333, 1.0, 0.2369], ["N", 0.6667, 0.1667, 0.2369], ["N", 0.8333, 0.5, 0.2369], ["N", 0.0, 0.8333, 0.2369], ["N", 1.0, 0.3333, 0.2369], ["H", 0.3333, 1.0, 0.2589], ["H", 0.1667, 0.1667, 0.2589], ["H", 0.3333, 0.5, 0.2589], ["H", 0.5, 0.8333, 0.2589], ["H", 0.6667, 0.6667, 0.2589], ["H", 0.6667, 0.1667, 0.2589], ["H", 0.8333, 0.5, 0.2589], ["H", 0.0, 0.8333, 0.2589], ["H", 1.0, 0.3333, 0.2589], ["O", 0.9476, 0.4088, 0.6402], ["O", 0.6224, 0.3148, 0.8407], ["Hf", 0.0456, 0.4936, 0.8462], ["B", 0.4034, 0.9927, 0.7717], ["O", 0.3687, 0.8585, 0.8889], ["O", 0.3827, 0.6615, 0.777], ["O", 0.547, 0.7543, 0.7393], ["O", 0.7152, 0.5379, 0.73], ["B", 0.7724, 0.5037, 0.9451], ["O", 0.9673, 0.2333, 0.6691], ["O", 0.9933, 0.2762, 0.8544], ["O", 0.86, 0.6481, 0.6427], ["B", 0.4311, 0.9807, 0.9033], ["O", 0.5545, 0.6125, 0.8362], ["Hf", 0.8175, 0.6438, 0.7631], ["O", 0.1057, 0.8688, 0.8875], ["O", 0.0192, 0.6711, 0.8405], ["O", 0.8266, 0.0186, 0.9222], ["Hf", 0.4726, 0.1228, 0.8288], ["O", 0.4938, 0.0419, 0.9627], ["O", 0.6808, 0.3899, 0.9601], ["O", 0.8721, 0.6285, 0.9621], ["O", 0.3605, 0.6876, 0.6433], ["O", 0.8469, 0.4437, 0.8642], ["O", 0.0909, 0.5823, 0.8849], ["B", 0.1539, 0.8228, 0.7763], ["O", 0.8015, 0.0015, 0.7438], ["B", 0.0709, 0.1995, 0.7348], ["O", 0.3495, 0.0052, 0.9223], ["O", 0.4148, 0.0988, 0.7886], ["O", 0.5849, 0.7024, 0.8961], ["B", 0.8672, 0.9287, 0.7527], ["O", 0.6787, 0.8868, 0.9612], ["O", 0.3309, 0.5405, 0.9157], ["O", 0.3224, 0.1547, 0.6406], ["O", 0.1697, 0.8367, 0.8059], ["O", 0.0201, 0.0286, 0.6424], ["O", 0.0153, 0.8826, 0.8317], ["B", 0.008, 0.3734, 0.6616], ["B", 0.3474, 0.4011, 0.6538], ["O", 0.1689, 0.5679, 0.8081], ["B", 0.273, 0.6139, 0.7922], ["O", 0.1105, 0.7781, 0.6387], ["O", 0.2778, 0.8884, 0.7611], ["B", 0.1346, 0.319, 0.8576], ["O", 0.7013, 0.646, 0.7952], ["Hf", 0.14, 0.5381, 0.9242], ["O", 0.4204, 0.001, 0.6442], ["Hf", 0.0383, 0.1851, 0.9357], ["O", 0.8523, 0.1386, 0.9629], ["B", 0.8432, 0.1454, 0.7445], ["Hf", 0.9372, 0.6542, 0.8885], ["O", 0.8189, 0.8063, 0.7391], ["B", 0.9956, 0.7419, 0.6545], ["O", 0.3019, 0.6171, 0.7288], ["B", 0.731, 0.327, 0.8558], ["O", 0.0289, 0.342, 0.9168], ["O", 0.1187, 0.2071, 0.7632], ["Hf", 0.8331, 0.0927, 0.8352], ["B", 0.3831, 0.5694, 0.9444], ["O", 0.6995, 0.6715, 0.6912], ["O", 0.2152, 0.4624, 0.8576], ["B", 0.4981, 0.7465, 0.6538], ["O", 0.0265, 0.7412, 0.7646], ["B", 0.0214, 0.6658, 0.9555], ["Hf", 0.6828, 0.826, 0.7062], ["B", 0.775, 0.0079, 0.9497], ["O", 0.1046, 0.1472, 0.7126], ["B", 0.7238, 0.5706, 0.7017], ["O", 0.1952, 0.2436, 0.8598], ["O", 0.7855, 0.0083, 0.6854], ["B", 0.3396, 0.052, 0.6532], ["B", 0.3938, 0.0581, 0.9504], ["O", 0.9211, 0.9837, 0.8612], ["B", 0.8483, 0.4022, 0.7943], ["O", 0.1123, 0.4747, 0.6778], ["O", 0.0199, 0.0078, 0.9607], ["O", 0.1269, 0.098, 0.9097], ["O", 0.3074, 0.1013, 0.9615], ["O", 0.9637, 0.9705, 0.7736], ["B", 0.8787, 0.8484, 0.8446], ["O", 0.3859, 0.7198, 0.8535], ["O", 0.6886, 0.0716, 0.805], ["Hf", 0.775, 0.8514, 0.8952], ["O", 0.8296, 0.7367, 0.8652], ["O", 0.7994, 0.4566, 0.7782], ["B", 0.1656, 0.8629, 0.685], ["O", 0.1682, 0.3188, 0.9628], ["O", 0.6198, 0.7974, 0.6407], ["O", 0.4673, 0.4957, 0.6415], ["O", 0.7279, 0.1948, 0.8602], ["O", 0.0187, 0.792, 0.682], ["O", 0.2144, 0.3305, 0.6392], ["Hf", 0.4334, 0.59, 0.8697], ["B", 0.0289, 0.1107, 0.7826], ["Hf", 0.1001, 0.9199, 0.9313], ["O", 0.7903, 0.5172, 0.9166], ["O", 0.7623, 0.4978, 0.6836], ["O", 0.9879, 0.1363, 0.8077], ["O", 0.7619, 0.0998, 0.6407], ["B", 0.8341, 0.1088, 0.6647], ["O", 0.0593, 0.6909, 0.926], ["B", 0.6593, 0.0792, 0.8786], ["O", 0.6731, 0.4072, 0.638], ["Hf", 0.1382, 0.0431, 0.8672], ["O", 0.755, 0.1758, 0.7588], ["O", 0.5234, 0.9888, 0.7659], ["Hf", 0.1544, 0.162, 0.6705], ["B", 0.6669, 0.6921, 0.819], ["O", 0.3202, 0.0957, 0.8516], ["O", 0.2431, 0.0055, 0.6775], ["O", 0.8966, 0.8042, 0.9187], ["O", 0.1189, 0.8047, 0.967], ["B", 0.4071, 0.8455, 0.8612], ["O", 0.4729, 0.5386, 0.9575], ["O", 0.8994, 0.358, 0.813], ["B", 0.0656, 0.7909, 0.8257], ["O", 0.9671, 0.2389, 0.7334], ["O", 0.2302, 0.797, 0.695], ["B", 0.7597, 0.5099, 0.6548], ["O", 0.5691, 0.0791, 0.8989], ["Hf", 0.2735, 0.6501, 0.6883], ["B", 0.4135, 0.68, 0.7462], ["O", 0.3282, 0.3496, 0.6807], ["O", 0.0345, 0.5438, 0.963], ["O", 0.4927, 0.7492, 0.6838], ["O", 0.6974, 0.9834, 0.8721], ["O", 0.314, 0.6317, 0.9586], ["O", 0.4643, 0.9532, 0.8428], ["B", 0.6542, 0.0752, 0.7771], ["O", 0.7652, 0.8357, 0.8267]]}, "structure_after_r2scan": {"lattice_angstrom": [[9.567, 5.524, 0.0], [-9.567, 5.524, 0.0], [0.0, 0.0, 46.546]], "sites_fractional": [["Ga", 0.9988, 0.4893, 0.6038], ["Ga", 0.1592, 0.8264, 0.6007], ["Ga", 0.0007, 0.0039, 0.6039], ["Ga", 0.172, 0.3331, 0.6006], ["Ga", 0.3366, 0.6697, 0.6031], ["Ga", 0.3308, 0.166, 0.6005], ["Ga", 0.4983, 0.4999, 0.6026], ["Ga", 0.6643, 0.8339, 0.6023], ["Ga", 0.4904, 0.0036, 0.6059], ["Ga", 0.6681, 0.3401, 0.602], ["Ga", 0.8353, 0.6639, 0.6008], ["Ga", 0.8275, 0.1627, 0.604], ["N", 0.1653, 0.6596, 0.5899], ["N", 0.3256, 0.9953, 0.5883], ["N", 0.1661, 0.1653, 0.5874], ["N", 0.3349, 0.5052, 0.5881], ["N", 0.498, 0.8407, 0.5898], ["N", 0.4984, 0.3336, 0.5884], ["N", 0.6677, 0.6651, 0.5895], ["N", 0.8315, 0.9981, 0.5893], ["N", 0.6608, 0.1675, 0.5907], ["N", 0.8403, 0.5005, 0.5881], ["N", 0.9959, 0.8346, 0.5887], ["N", 0.999, 0.3248, 0.589], ["Ga", 0.1665, 0.6647, 0.5474], ["Ga", 0.3331, 0.9994, 0.5468], ["Ga", 0.1662, 0.166, 0.5464], ["Ga", 0.3337, 0.5011, 0.5467], ["Ga", 0.4995, 0.8351, 0.5477], ["Ga", 0.4999, 0.3336, 0.5468], ["Ga", 0.6667, 0.6664, 0.5472], ["Ga", 0.8337, 0.0, 0.5475], ["Ga", 0.6653, 0.1661, 0.548], ["Ga", 0.8348, 0.5, 0.5466], ["Ga", 0.9993, 0.8344, 0.5469], ["Ga", 0.9995, 0.3317, 0.5472], ["N", 0.0, 0.5, 0.5332], ["N", 0.1667, 0.8333, 0.5332], ["N", 0.0, 0.0, 0.5332], ["N", 0.1667, 0.3333, 0.5332], ["N", 0.3333, 0.6667, 0.5332], ["N", 0.3333, 0.1667, 0.5332], ["N", 0.5, 0.5, 0.5332], ["N", 0.6667, 0.8333, 0.5332], ["N", 0.5, 0.0, 0.5332], ["N", 0.6667, 0.3333, 0.5332], ["N", 0.8333, 0.6667, 0.5332], ["N", 0.8333, 0.1667, 0.5332], ["Ga", 0.0, 0.5, 0.4912], ["Ga", 0.1667, 0.8333, 0.4912], ["Ga", 0.0, 0.0, 0.4912], ["Ga", 0.1667, 0.3333, 0.4912], ["Ga", 0.3333, 0.6667, 0.4912], ["Ga", 0.3333, 0.1667, 0.4912], ["Ga", 0.5, 0.5, 0.4912], ["Ga", 0.6667, 0.8333, 0.4912], ["Ga", 0.5, 0.0, 0.4912], ["Ga", 0.6667, 0.3333, 0.4912], ["Ga", 0.8333, 0.6667, 0.4912], ["Ga", 0.8333, 0.1667, 0.4912], ["N", 0.1667, 0.6667, 0.4774], ["N", 0.3333, 1.0, 0.4774], ["N", 0.1667, 0.1667, 0.4774], ["N", 0.3333, 0.5, 0.4774], ["N", 0.5, 0.8333, 0.4774], ["N", 0.5, 0.3333, 0.4774], ["N", 0.6667, 0.6667, 0.4774], ["N", 0.8333, 1.0, 0.4774], ["N", 0.6667, 0.1667, 0.4774], ["N", 0.8333, 0.5, 0.4774], ["N", 0.0, 0.8333, 0.4774], ["N", 1.0, 0.3333, 0.4774], ["Ga", 0.1667, 0.6667, 0.4354], ["Ga", 0.3333, 1.0, 0.4354], ["Ga", 0.1667, 0.1667, 0.4354], ["Ga", 0.3333, 0.5, 0.4354], ["Ga", 0.5, 0.8333, 0.4354], ["Ga", 0.5, 0.3333, 0.4354], ["Ga", 0.6667, 0.6667, 0.4354], ["Ga", 0.8333, 1.0, 0.4354], ["Ga", 0.6667, 0.1667, 0.4354], ["Ga", 0.8333, 0.5, 0.4354], ["Ga", 0.0, 0.8333, 0.4354], ["Ga", 1.0, 0.3333, 0.4354], ["N", 0.0, 0.5, 0.4216], ["N", 0.1667, 0.8333, 0.4216], ["N", 0.0, 0.0, 0.4216], ["N", 0.1667, 0.3333, 0.4216], ["N", 0.3333, 0.6667, 0.4216], ["N", 0.3333, 0.1667, 0.4216], ["N", 0.5, 0.5, 0.4216], ["N", 0.6667, 0.8333, 0.4216], ["N", 0.5, 0.0, 0.4216], ["N", 0.6667, 0.3333, 0.4216], ["N", 0.8333, 0.6667, 0.4216], ["N", 0.8333, 0.1667, 0.4216], ["Ga", 0.0, 0.5, 0.3796], ["Ga", 0.1667, 0.8333, 0.3796], ["Ga", 0.0, 0.0, 0.3796], ["Ga", 0.1667, 0.3333, 0.3796], ["Ga", 0.3333, 0.6667, 0.3796], ["Ga", 0.3333, 0.1667, 0.3796], ["Ga", 0.5, 0.5, 0.3796], ["Ga", 0.6667, 0.8333, 0.3796], ["Ga", 0.5, 0.0, 0.3796], ["Ga", 0.6667, 0.3333, 0.3796], ["Ga", 0.8333, 0.6667, 0.3796], ["Ga", 0.8333, 0.1667, 0.3796], ["N", 0.1667, 0.6667, 0.3658], ["N", 0.3333, 1.0, 0.3658], ["N", 0.1667, 0.1667, 0.3658], ["N", 0.3333, 0.5, 0.3658], ["N", 0.5, 0.8333, 0.3658], ["N", 0.5, 0.3333, 0.3658], ["N", 0.6667, 0.6667, 0.3658], ["N", 0.8333, 1.0, 0.3658], ["N", 0.6667, 0.1667, 0.3658], ["N", 0.8333, 0.5, 0.3658], ["N", 0.0, 0.8333, 0.3658], ["N", 1.0, 0.3333, 0.3658], ["H", 0.3333, 1.0, 0.3439], ["H", 0.1667, 0.1667, 0.3439], ["H", 0.3333, 0.5, 0.3439], ["H", 0.5, 0.8333, 0.3439], ["H", 0.6667, 0.6667, 0.3439], ["H", 0.6667, 0.1667, 0.3439], ["H", 0.8333, 0.5, 0.3439], ["H", 0.0, 0.8333, 0.3439], ["H", 1.0, 0.3333, 0.3439], ["Ga", 0.005, 0.502, 0.0019], ["Ga", 0.1666, 0.8344, 0.005], ["Ga", 0.0029, 0.0007, 0.0003], ["Ga", 0.1708, 0.3334, 0.0014], ["Ga", 0.3324, 0.6651, 0.999], ["Ga", 0.331, 0.1625, 0.9998], ["Ga", 0.4962, 0.5052, 0.9959], ["Ga", 0.6702, 0.8404, 0.9992], ["Ga", 0.5018, 0.0055, 0.0006], ["Ga", 0.6701, 0.3418, 0.9978], ["Ga", 0.8378, 0.6648, 0.0008], ["Ga", 0.8366, 0.167, 0.002], ["N", 0.1716, 0.668, 0.0152], ["N", 0.3347, 0.0006, 0.0155], ["N", 0.1692, 0.1658, 0.0145], ["N", 0.3354, 0.5027, 0.0141], ["N", 0.4996, 0.8348, 0.0125], ["N", 0.4985, 0.3368, 0.011], ["N", 0.6685, 0.6683, 0.0109], ["N", 0.8367, 0.0005, 0.015], ["N", 0.6709, 0.1738, 0.0129], ["N", 0.8367, 0.4996, 0.0149], ["N", 0.9964, 0.8332, 0.0154], ["N", 0.0028, 0.3349, 0.0141], ["Ga", 0.1681, 0.6664, 0.0566], ["Ga", 0.3342, 0.0009, 0.0567], ["Ga", 0.1671, 0.1662, 0.056], ["Ga", 0.3343, 0.5007, 0.0556], ["Ga", 0.4994, 0.8332, 0.0551], ["Ga", 0.4997, 0.3344, 0.0542], ["Ga", 0.6664, 0.6666, 0.0545], ["Ga", 0.834, 0.9995, 0.0562], ["Ga", 0.6674, 0.1685, 0.0553], ["Ga", 0.8333, 0.4994, 0.0561], ["Ga", 0.9984, 0.8335, 0.0566], ["Ga", 0.0006, 0.3336, 0.0561], ["N", 0.0, 0.5, 0.0695], ["N", 0.1667, 0.8333, 0.0695], ["N", 0.0, 0.0, 0.0695], ["N", 0.1667, 0.3333, 0.0695], ["N", 0.3333, 0.6667, 0.0695], ["N", 0.3333, 0.1667, 0.0695], ["N", 0.5, 0.5, 0.0695], ["N", 0.6667, 0.8333, 0.0695], ["N", 0.5, 0.0, 0.0695], ["N", 0.6667, 0.3333, 0.0695], ["N", 0.8333, 0.6667, 0.0695], ["N", 0.8333, 0.1667, 0.0695], ["Ga", 0.0, 0.5, 0.1116], ["Ga", 0.1667, 0.8333, 0.1116], ["Ga", 0.0, 0.0, 0.1116], ["Ga", 0.1667, 0.3333, 0.1116], ["Ga", 0.3333, 0.6667, 0.1116], ["Ga", 0.3333, 0.1667, 0.1116], ["Ga", 0.5, 0.5, 0.1116], ["Ga", 0.6667, 0.8333, 0.1116], ["Ga", 0.5, 0.0, 0.1116], ["Ga", 0.6667, 0.3333, 0.1116], ["Ga", 0.8333, 0.6667, 0.1116], ["Ga", 0.8333, 0.1667, 0.1116], ["N", 0.1667, 0.6667, 0.1253], ["N", 0.3333, 1.0, 0.1253], ["N", 0.1667, 0.1667, 0.1253], ["N", 0.3333, 0.5, 0.1253], ["N", 0.5, 0.8333, 0.1253], ["N", 0.5, 0.3333, 0.1253], ["N", 0.6667, 0.6667, 0.1253], ["N", 0.8333, 1.0, 0.1253], ["N", 0.6667, 0.1667, 0.1253], ["N", 0.8333, 0.5, 0.1253], ["N", 0.0, 0.8333, 0.1253], ["N", 1.0, 0.3333, 0.1253], ["Ga", 0.1667, 0.6667, 0.1674], ["Ga", 0.3333, 1.0, 0.1674], ["Ga", 0.1667, 0.1667, 0.1674], ["Ga", 0.3333, 0.5, 0.1674], ["Ga", 0.5, 0.8333, 0.1674], ["Ga", 0.5, 0.3333, 0.1674], ["Ga", 0.6667, 0.6667, 0.1674], ["Ga", 0.8333, 1.0, 0.1674], ["Ga", 0.6667, 0.1667, 0.1674], ["Ga", 0.8333, 0.5, 0.1674], ["Ga", 0.0, 0.8333, 0.1674], ["Ga", 1.0, 0.3333, 0.1674], ["N", 0.0, 0.5, 0.1811], ["N", 0.1667, 0.8333, 0.1811], ["N", 0.0, 0.0, 0.1811], ["N", 0.1667, 0.3333, 0.1811], ["N", 0.3333, 0.6667, 0.1811], ["N", 0.3333, 0.1667, 0.1811], ["N", 0.5, 0.5, 0.1811], ["N", 0.6667, 0.8333, 0.1811], ["N", 0.5, 0.0, 0.1811], ["N", 0.6667, 0.3333, 0.1811], ["N", 0.8333, 0.6667, 0.1811], ["N", 0.8333, 0.1667, 0.1811], ["Ga", 0.0, 0.5, 0.2232], ["Ga", 0.1667, 0.8333, 0.2232], ["Ga", 0.0, 0.0, 0.2232], ["Ga", 0.1667, 0.3333, 0.2232], ["Ga", 0.3333, 0.6667, 0.2232], ["Ga", 0.3333, 0.1667, 0.2232], ["Ga", 0.5, 0.5, 0.2232], ["Ga", 0.6667, 0.8333, 0.2232], ["Ga", 0.5, 0.0, 0.2232], ["Ga", 0.6667, 0.3333, 0.2232], ["Ga", 0.8333, 0.6667, 0.2232], ["Ga", 0.8333, 0.1667, 0.2232], ["N", 0.1667, 0.6667, 0.2369], ["N", 0.3333, 1.0, 0.2369], ["N", 0.1667, 0.1667, 0.2369], ["N", 0.3333, 0.5, 0.2369], ["N", 0.5, 0.8333, 0.2369], ["N", 0.5, 0.3333, 0.2369], ["N", 0.6667, 0.6667, 0.2369], ["N", 0.8333, 1.0, 0.2369], ["N", 0.6667, 0.1667, 0.2369], ["N", 0.8333, 0.5, 0.2369], ["N", 0.0, 0.8333, 0.2369], ["N", 1.0, 0.3333, 0.2369], ["H", 0.3333, 1.0, 0.2589], ["H", 0.1667, 0.1667, 0.2589], ["H", 0.3333, 0.5, 0.2589], ["H", 0.5, 0.8333, 0.2589], ["H", 0.6667, 0.6667, 0.2589], ["H", 0.6667, 0.1667, 0.2589], ["H", 0.8333, 0.5, 0.2589], ["H", 0.0, 0.8333, 0.2589], ["H", 1.0, 0.3333, 0.2589], ["O", 0.9703, 0.423, 0.6414], ["O", 0.6276, 0.3313, 0.8404], ["Hf", 0.0554, 0.5037, 0.8456], ["B", 0.4144, 0.0019, 0.7715], ["O", 0.3797, 0.8671, 0.8884], ["O", 0.3999, 0.6724, 0.778], ["O", 0.5646, 0.7647, 0.7402], ["O", 0.7179, 0.5471, 0.7304], ["B", 0.7756, 0.5084, 0.9446], ["O", 0.9838, 0.2394, 0.6691], ["O", 0.9997, 0.2844, 0.8543], ["O", 0.8625, 0.6456, 0.6428], ["B", 0.4399, 0.9901, 0.9026], ["O", 0.5639, 0.6217, 0.8354], ["Hf", 0.8282, 0.6523, 0.7627], ["O", 0.1118, 0.8753, 0.8874], ["O", 0.0306, 0.6814, 0.8403], ["O", 0.8317, 0.0237, 0.9222], ["Hf", 0.4834, 0.1342, 0.8289], ["O", 0.4978, 0.0456, 0.9625], ["O", 0.683, 0.395, 0.9597], ["O", 0.8758, 0.6324, 0.9616], ["O", 0.3691, 0.6909, 0.644], ["O", 0.8548, 0.4524, 0.8633], ["O", 0.098, 0.5875, 0.8846], ["B", 0.1644, 0.8329, 0.776], ["O", 0.8199, 0.0131, 0.7437], ["B", 0.086, 0.2112, 0.7352], ["O", 0.3576, 0.013, 0.9217], ["O", 0.4276, 0.1079, 0.7887], ["O", 0.5915, 0.7122, 0.895], ["B", 0.8866, 0.9407, 0.7522], ["O", 0.6824, 0.8917, 0.9611], ["O", 0.3381, 0.5476, 0.9153], ["O", 0.3242, 0.1542, 0.6406], ["O", 0.1798, 0.8472, 0.8056], ["O", 0.0244, 0.031, 0.6425], ["O", 0.0246, 0.8919, 0.8314], ["B", 0.0267, 0.3818, 0.6624], ["B", 0.3548, 0.403, 0.6537], ["O", 0.1799, 0.5793, 0.8073], ["B", 0.2881, 0.6248, 0.7926], ["O", 0.1123, 0.7822, 0.6386], ["O", 0.2881, 0.8989, 0.7608], ["B", 0.1408, 0.3274, 0.8579], ["O", 0.7163, 0.6557, 0.7953], ["Hf", 0.1455, 0.5425, 0.9241], ["O", 0.4218, 0.0003, 0.644], ["Hf", 0.0431, 0.1895, 0.9357], ["O", 0.8565, 0.1437, 0.9629], ["B", 0.8585, 0.1563, 0.7441], ["Hf", 0.9433, 0.6606, 0.888], ["O", 0.8377, 0.8179, 0.7384], ["B", 0.9975, 0.7418, 0.6547], ["O", 0.319, 0.6279, 0.7299], ["B", 0.7367, 0.3392, 0.8545], ["O", 0.0374, 0.347, 0.9161], ["O", 0.1344, 0.2215, 0.7636], ["Hf", 0.8442, 0.1007, 0.8343], ["B", 0.388, 0.5741, 0.9442], ["O", 0.7075, 0.679, 0.6908], ["O", 0.2233, 0.4706, 0.8562], ["B", 0.508, 0.7547, 0.6542], ["O", 0.0371, 0.7503, 0.7644], ["B", 0.0247, 0.6689, 0.955], ["Hf", 0.6967, 0.8354, 0.7066], ["B", 0.7798, 0.0128, 0.9497], ["O", 0.1149, 0.1528, 0.7133], ["B", 0.7281, 0.5764, 0.7018], ["O", 0.2005, 0.2516, 0.8614], ["O", 0.8005, 0.0159, 0.6852], ["B", 0.3409, 0.051, 0.6533], ["B", 0.3984, 0.0626, 0.95], ["O", 0.9299, 0.9917, 0.8612], ["B", 0.8632, 0.4107, 0.7926], ["O", 0.1302, 0.4782, 0.6795], ["O", 0.0222, 0.0109, 0.9608], ["O", 0.1338, 0.1033, 0.9101], ["O", 0.3113, 0.105, 0.9612], ["O", 0.984, 0.9832, 0.7729], ["B", 0.8885, 0.8572, 0.8443], ["O", 0.3957, 0.7279, 0.8529], ["O", 0.7023, 0.0766, 0.8036], ["Hf", 0.7822, 0.8596, 0.8947], ["O", 0.8373, 0.7441, 0.8646], ["O", 0.8178, 0.4663, 0.7759], ["B", 0.168, 0.8626, 0.6852], ["O", 0.1722, 0.323, 0.9628], ["O", 0.628, 0.8046, 0.6405], ["O", 0.4751, 0.4971, 0.6414], ["O", 0.7285, 0.2031, 0.8577], ["O", 0.0208, 0.7907, 0.6823], ["O", 0.2219, 0.3335, 0.6388], ["Hf", 0.4411, 0.5962, 0.8689], ["B", 0.0459, 0.1217, 0.7825], ["Hf", 0.1039, 0.9239, 0.9314], ["O", 0.7935, 0.5222, 0.916], ["O", 0.7633, 0.4994, 0.6843], ["O", 0.0023, 0.144, 0.8079], ["O", 0.7752, 0.1118, 0.6411], ["B", 0.8481, 0.1173, 0.6646], ["O", 0.0631, 0.695, 0.9255], ["B", 0.6666, 0.0912, 0.8772], ["O", 0.6823, 0.4003, 0.6389], ["Hf", 0.1466, 0.0513, 0.8675], ["O", 0.7658, 0.1829, 0.7576], ["O", 0.5337, 0.998, 0.765], ["Hf", 0.1581, 0.1661, 0.6706], ["B", 0.678, 0.7015, 0.8187], ["O", 0.3267, 0.1034, 0.8506], ["O", 0.2452, 0.0044, 0.6776], ["O", 0.9015, 0.8104, 0.9182], ["O", 0.1225, 0.8073, 0.9667], ["B", 0.4168, 0.8541, 0.8607], ["O", 0.477, 0.5422, 0.9573], ["O", 0.91, 0.3658, 0.8121], ["B", 0.076, 0.8013, 0.8256], ["O", 0.9829, 0.2519, 0.7336], ["O", 0.2328, 0.7963, 0.695], ["B", 0.7637, 0.5074, 0.6553], ["O", 0.5759, 0.0912, 0.8974], ["Hf", 0.2873, 0.6575, 0.6894], ["B", 0.4309, 0.6905, 0.7472], ["O", 0.335, 0.3514, 0.6805], ["O", 0.0371, 0.5461, 0.9625], ["O", 0.5064, 0.7634, 0.6842], ["O", 0.708, 0.9972, 0.8717], ["O", 0.3181, 0.6355, 0.9585], ["O", 0.4716, 0.9616, 0.8422], ["B", 0.6655, 0.0818, 0.7759], ["O", 0.775, 0.8458, 0.8264]]}, "definitions": "The barrier for holes is the channel's valence edge less the insulator's, and that for electrons is the insulator's conduction edge less the channel's. By our own rule, the glass's valence edge passes over one filled level for every 20 anions, which in oxides usually puts it 0.2 to 0.7 eV under the highest, and with nitrogen can put it further. Its conduction edge passes over up to as many empty levels that are spread over fewer than ten atoms.", "notes_on_the_results": {"known_limit": "Against 12 measured cases on GaN and SiC, ten of this method's conduction edges were within about 0.8 eV, as often high as low. MgO's was about 3 eV too low, and that of an oxide of Al and Ti 1.5 eV too high. So a change in the barrier for electrons between insulators was no better than predicting none. "}, "run_times": ["r²SCAN and HSE06 on the channel's crystal (4 atoms): 11 s on 16 vCPUs (Intel Xeon).", "melt, quench and vibrations of the glass with PET-MAD, 6 runs (114 atoms): 2,106 to 2,471 s each on 4 vCPUs (AMD EPYC).", "r²SCAN relaxation of the glass in the DFT code, 6 runs (114 atoms): 298 to 547 s each on 16 vCPUs (AMD EPYC).", "levels of the glass in the DFT code, once with HSE06 and twice with dielectric-dependent PBE0, 6 runs (114 atoms): 301 to 802 s each on 16 vCPUs (AMD EPYC, Intel Xeon).", "melt and quench of the insulator on the channel with PET-MAD, 10 runs (299 atoms): 786 to 2,031 s each on 16 vCPUs (AMD EPYC, Intel Xeon).", "r²SCAN relaxation of the stack in the DFT code, 10 runs (389 atoms): 421 to 1,405 s each on 16 vCPUs (AMD EPYC, Intel Xeon)."]}